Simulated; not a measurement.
{"formula": "Fe4Ni15Cu", "space_group": "P4/mmm", "property": "Bader charges", "method": {"name": "r²SCAN, with Bader's analysis of the density", "program": "our DFT code", "known_error": "In our tests on over 100 crystals, our DFT code's and VASP's mean charges of an element differed by 0.01 e in the median, and by about 0.3 e at most, in perchlorates, where our DFT code's match a calculation with all the electrons."}, "notes": ["Sites are numbered by element in the order of the structure's list, and are given only where an element's atoms differ by 0.05 e or more.", "A Bader charge is not an oxidation state: in a salt it's usually smaller, and in an alloy it also counts how the atoms share the space.", "Our own script averages the atoms' charges, and gives any maximum of the density on a bond between two like atoms of a non-metal or metalloid to those atoms.", "Electrons between the atoms, as in an electride, count as an atom's unless the density has a maximum there.", "The remaining notes are on the crystal's structure and ground state.", "r²SCAN puts the magnetic metals Cr, Fe and Co too low in energy beside many of their compounds, so one that has been made can seem unstable, most of all where that element is among its competing phases.", "r²SCAN can give a metal moments that are too large, or that the real one lacks, and can choose the wrong order."], "values": {"mean_charges_e": {"Fe": 0.52, "Ni": -0.14, "Cu": 0.03}, "charges_of_unlike_sites_e": {"Ni1": -0.03, "Ni2": -0.17, "Ni3": -0.16, "Ni4": -0.17, "Ni5": -0.1, "Ni6": -0.17}, "mean_basin_volumes_Å3": {"Fe": 10.1, "Ni": 11.0, "Cu": 10.6}}, "structure": {"cell": {"a": 3.511, "c": 17.534}, "sites": [["Fe", "2g", 0, 0, 0.1979], ["Fe", "2g", 0, 0, 0.3996], ["Ni", "1c", 0.5, 0.5, 0], ["Ni", "2e", 0, 0.5, 0.5], ["Ni", "2h", 0.5, 0.5, 0.2002], ["Ni", "2h", 0.5, 0.5, 0.3999], ["Ni", "4i", 0, 0.5, 0.1006], ["Ni", "4i", 0, 0.5, 0.2997], ["Cu", "1a", 0, 0, 0]], "relaxed_in": "r²SCAN", "starting_structure": "a calculated one from the Alexandria database"}, "ground_state": {"method": "r²SCAN", "program": "our DFT code", "energy_above_hull_meV_per_atom": 8, "magnetic_order": "ferromagnetic"}, "run_times": {"this_property": ["Our DFT code, r²SCAN single point with Bader charges (20 atoms, 968 k-points, spin-polarised): 2.7 min on 16 vCPUs (Intel Xeon)."]}}